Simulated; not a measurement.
{"formula": "BaTeS3", "space_group": "Pnma", "property": "Seebeck coefficient against doping and temperature", "of": {"carriers": "electrons"}, "method": {"name": "Boltzmann equation at a constant relaxation time, on r²SCAN's bands with spin–orbit coupling and without rVV10", "program": "The DFT code and BoltzTraP2 26.3.1", "known_error": "In our only tests with gaps over 1 eV in r²SCAN, on three oxides and TiCoSb, whose gaps reach 2.2 eV, it fell short of all 14 measured coefficients, typically by a third. Our checks add no k-points between the lines that a note describes, so a value can occasionally be off by several times what they show, above all where many bands cross near an edge, as in a supercell."}, "notes": ["Each mass is that of one parabolic band with as many electrons and the same conductivity or Seebeck coefficient.", "The values without an axis are for grains of all orientations side by side.", "While one sign of carrier conducts, the coefficient depends on how the relaxation time changes with energy, and not on its length. The second set of values has scattering in proportion to the density of states, which in doped crystals missed measurements by more, nearly always falling short, and sometimes had the wrong sign.", "The highest power factor is sought among the dopings of 10¹⁷ to 10²¹ per cm³ that give the coefficient the carriers' own sign, and leave the Fermi level within 0.5 eV of the gap.", "Doping only moves the Fermi level in the static crystal's bands, which is crude at 10²¹ per cm³. Phonon drag and polarons are left out, and whether the crystal can be so doped or so heated isn't calculated.", "The remaining notes are on the crystal's structure and ground state.", "The gap in r²SCAN+rVV10 is typically 20 to 30% too narrow, by our tests."], "structure": {"cell": {"a": 7.435, "b": 6.912, "c": 10.981}, "sites": [["Ba", "4c", 0.245, 0.25, 0.0869], ["Te", "4c", 0.4767, 0.25, 0.7552], ["S", "4c", 0.1309, 0.25, 0.5556], ["S", "8d", 0.1232, 0.514, 0.8416]], "relaxed_in": "r²SCAN+rVV10", "starting_structure": "a calculated one from the Materials Project"}, "values": {"net_doping_per_cm3": [1e+18, 1e+19, 1e+20, 1e+21], "seebeck_coefficient_microvolt_per_K": {"300 K": [-598, -400, -205, -46], "600 K": [-668, -469, -272, -93], "900 K": [-711, -513, -316, -130]}, "seebeck_coefficient_with_scattering_by_density_of_states_microvolt_per_K": {"300 K": [-574, -376, -182, -14], "600 K": [-634, -435, -238, -51], "900 K": [-672, -473, -275, -85]}, "seebeck_coefficient_by_axis_microvolt_per_K": {"a": {"300 K": [-615, -417, -217, -27], "600 K": [-659, -460, -260, -54], "900 K": [-685, -487, -287, -85]}, "b": {"300 K": [-598, -400, -204, -52], "600 K": [-671, -473, -276, -102], "900 K": [-717, -519, -322, -136]}, "c": {"300 K": [-585, -388, -196, -43], "600 K": [-662, -464, -268, -95], "900 K": [-713, -515, -318, -140]}}, "conductivity_over_relaxation_time_1e18_per_ohm_m_s": {"300 K": [0.021, 0.21, 2.0, 16], "600 K": [0.018, 0.18, 1.7, 14], "900 K": [0.015, 0.15, 1.5, 12]}, "conductivity_over_relaxation_time_by_axis_1e18_per_ohm_m_s": {"a": {"300 K": [0.01, 0.1, 1.1, 8.3], "600 K": [0.0092, 0.092, 0.9, 6.3], "900 K": [0.0071, 0.07, 0.69, 4.9]}, "b": {"300 K": [0.04, 0.4, 3.9, 30], "600 K": [0.034, 0.34, 3.4, 28], "900 K": [0.029, 0.29, 2.9, 25]}, "c": {"300 K": [0.012, 0.12, 1.2, 8.3], "600 K": [0.0099, 0.098, 0.96, 7.3], "900 K": [0.0082, 0.082, 0.8, 6.6]}}, "undoped_seebeck_coefficient_microvolt_per_K": {"900 K": -42}, "undoped_seebeck_coefficient_with_scattering_by_density_of_states_microvolt_per_K": {"900 K": -355}, "undoped_seebeck_coefficient_by_axis_microvolt_per_K": {"a": {"900 K": null}, "b": {"900 K": -415}, "c": {"900 K": 530}}, "undoped_conductivity_over_relaxation_time_1e18_per_ohm_m_s": {"900 K": 2.3e-05}, "undoped_conductivity_over_relaxation_time_by_axis_1e18_per_ohm_m_s": {"a": {"900 K": 1.1e-05}, "b": {"900 K": 3.7e-05}, "c": {"900 K": 2.2e-05}}, "undoped_carriers_of_each_sign_per_cm3": {"900 K": 820000000000000.0}, "fermi_level_above_the_conduction_band_bottom_eV": {"300 K": [-0.12, -0.06, 0.0, 0.14], "600 K": [-0.29, -0.17, -0.05, 0.13], "900 K": [-0.49, -0.31, -0.12, 0.1]}, "conductivity_mass_in_electron_masses": {"300 K": [1.4, 1.4, 1.4, 1.8], "600 K": [1.6, 1.6, 1.6, 2.0], "900 K": [1.9, 1.9, 1.9, 2.3]}, "seebeck_mass_in_electron_masses": {"300 K": [2.3, 2.2, 2.2, 1.5], "600 K": [1.9, 1.9, 1.9, 1.7], "900 K": [1.8, 1.8, 1.8, 1.7]}, "highest_power_factor_over_relaxation_time_1e10_W_per_m_K2_s": {"300 K": 8.9, "600 K": 16, "900 K": 22}, "doping_at_that_power_factor_per_cm3": {"300 K": 2e+20, "600 K": 3e+20, "900 K": 5e+20}, "seebeck_coefficient_at_that_power_factor_microvolt_per_K": {"300 K": -167, "600 K": -174, "900 K": -176}, "gap_of_these_bands_eV": 2.11}, "ground_state": {"method": "r²SCAN+rVV10", "program": "dft", "energy_above_hull_meV_per_atom": 0, "magnetic_order": "none"}, "notes_on_the_results": {"notes": ["The bands have a gap of 2.11 eV, against a gap of 2.14 eV without spin–orbit coupling.", "Within 0.3 eV of their bottom, the conduction bands have minima at a point near k = (0.06, 0, 0.36) (2 valleys) and at the zone-boundary point k = (0.5, 0, 0.5) (one valley, shared by 2 bands, 0.26 eV higher). Here k is in the reciprocal axes of the conventional cell. Valleys with a barrier of under 15 meV between them count as one. Where two bands cross, the interpolation can make the crossing look like a valley.", "The sums count the calculated bands' states within 1.2 eV of the band edges, with BoltzTraP2's limit on the Fermi function's argument (fd._FD_XMAX) set to 60. For the second set, our script finds the mean squared velocity at each energy in bins of 0.005 meV, on up to eight randomly shifted k-meshes.", "BoltzTraP2 interpolated the bands from 409 k-points that symmetry leaves distinct, and misses further points near the edges by about 2 meV. The crystal's lattice planes lie up to 11.0 Å apart, so each k-point near a band edge was put on a line of 12 across the zone, at right angles to those planes. As a check, the sums were repeated with lines of half as many, and with a Fourier series that is smoother from one line to the next, each time with other random shifts. That changes the given tables of Seebeck coefficients and conductivities by 4% or less, with a coefficient's size taken as at least 86 μV/K and at most 500. Any that it changes by over 5%, or doesn't give, is null, as is an axis's coefficient wherever its conductivity is. So is any mass or power factor that rests on one, or itself changes by over 10%, or whose best doping isn't settled.", "The undoped values hang on the gap, and the coefficient above all on the assumption that electrons and holes have the same relaxation time. At 900 K they hold only for a perfect crystal, since a real one's defects can outnumber so few carriers. At 300 and 600 K so few carriers cross the gap that they aren't given."]}, "run_times": {"this_property": ["r²SCAN single point, 2 runs (20 atoms): 11 s (24 k-points) and 19 s (72 k-points) on 4 vCPUs (AMD EPYC).", "r²SCAN single point with band energies, 2 runs (20 atoms, 24 k-points): 7 s (bands at 16 k-points) and 10 s (bands at 44 k-points) on 16 vCPUs (AMD EPYC).", "r²SCAN single point with band energies (20 atoms, 24 k-points, bands at 14 k-points): 16 s on 4 vCPUs (AMD EPYC).", "r²SCAN+SOC single point with band energies, 3 runs (20 atoms, 24 k-points): from 25 s (bands at 20 k-points) to 2.0 min (bands at 115 k-points) on 16 vCPUs (AMD EPYC), summing to 3.6 min.", "r²SCAN+SOC single point with band energies, 2 runs (20 atoms, 24 k-points): 2.4 min (bands at 122 k-points) and 4.7 min (bands at 121 k-points) on 16 vCPUs (Intel Xeon).", "BoltzTraP2, band interpolation and Boltzmann transport, 3 runs (20 atoms, 22 bands): from 16 s (336 irreducible k-points) to 19 s (409 irreducible k-points) on 4 vCPUs (AMD EPYC), summing to 53 s.", "BoltzTraP2, band interpolation and search for valleys (20 atoms, 22 bands, 172 irreducible k-points): 3 s on 4 vCPUs (AMD EPYC).", "Together these used 3.0 vCPU-hours."]}}